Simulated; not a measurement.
{"formula": "BaCaGeS4", "space_group": "P2_1/m", "property": "refractive index and optical absorption", "method": {"name": "r²SCAN+rVV10 by independent particles, moved to HSE06's gap, without excitons, local fields, phonons or spin–orbit coupling", "program": "dft", "known_error": "In our tests on 54 crystals with direct gaps over 1.2 eV, it missed the refractive index measured below the gap by 3% on average, while Abbe numbers were about a quarter too high, and absorption near the edge was often only half the measured."}, "notes": ["The onsets share the error of HSE06's gap. In our tests on 150 semiconductors to which it gave 1 to 4 eV, HSE06 missed the measured gap by 0.3 eV on average, and was up to about 1 eV too narrow in ionic ones.", "Coordinates of k are in the reciprocal axes of the conventional cell.", "The remaining notes are on the crystal's structure and ground state.", "The gap in r²SCAN+rVV10 is typically 20 to 30% too narrow, by our tests."], "structure": {"cell": {"a": 6.6, "b": 6.697, "c": 8.36, "beta": 107.79}, "sites": [["Ba", "2e", 0.2382, 0.25, 0.4342], ["Ca", "2e", 0.27, 0.25, 0.9452], ["Ge", "2e", 0.7217, 0.25, 0.8179], ["S", "2e", 0.9109, 0.25, 0.64], ["S", "2e", 0.9233, 0.25, 0.0789], ["S", "4f", 0.5004, 0.0051, 0.2319]], "relaxed_in": "r²SCAN+rVV10", "starting_structure": "a calculated one, made by putting other elements into a structure from the Materials Project or the Crystallography Open Database and relaxing it with the learned potential PET-OMat"}, "values": {"refractive_index_at_long_wavelengths": 2.22, "electronic_permittivity": 4.92, "refractive_index_at_589_nm": 2.31, "refractive_index_at_589_nm_by_polarisation": {"along b": 2.28, "at 29° from a": 2.3, "at 11° from c": 2.33}, "birefringence_at_long_wavelengths": 0.046, "birefringence_at_589_nm": 0.045, "abbe_number": 20, "onset_of_direct_absorption_at_1_per_μm_eV": 3.66, "onset_above_band_gap_eV": 0.22, "onset_of_direct_absorption_at_10_per_μm_eV": 4.53, "direct_absorption_at_589_nm_per_μm": 0, "efficiency_of_an_ideal_solar_cell_0.5_μm_thick_by_direct_absorption_percent": 0.5}, "ground_state": {"method": "r²SCAN+rVV10", "program": "dft", "energy_above_hull_meV_per_atom": 11, "magnetic_order": "none"}, "notes_on_the_results": {"notes": ["Every transition is moved up by 0.64 eV, which makes the least direct gap 3.64 eV, as in HSE06. The band gap in HSE06 is 3.44 eV, and without phonons nothing is absorbed between the two.", "The transition across r²SCAN+rVV10's least direct gap, at the zone-boundary point k = (0.5, 0, 0), is forbidden or nearly so: its Kane energy 2|p|²/m is under 0.01 eV. The first transition at that point whose mean Kane energy is 1 eV or more lies 0.99 eV higher.", "Some polarisation reaches 1 per μm at 3.64 eV, and at 4.19 eV all of them do, a spread of 0.55 eV. The first polarisation lies along b and the last at 47° from c, 90° apart.", "Up to 11 eV, the mean ε₂, smoothed, has a peak of 10 at 7.5 eV."]}, "run_times": {"this_property": ["HSE06 single point with band energies (14 atoms, 24 k-points, bands at 4 k-points): 22 s on 16 vCPUs (AMD EPYC).", "r²SCAN+rVV10 single point with independent-particle optics, 2 runs (14 atoms, 60 k-points): 45 s (1 k-point for the optics, 49 empty bands) and 13 min (85 empty bands) on 4 vCPUs (AMD EPYC).", "Together these used 61 vCPU-minutes."]}}